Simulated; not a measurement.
{"formula": "La2Ni5Si3", "space_group": "Ibam", "property": "Bader charges", "method": {"name": "r²SCAN, with Bader's analysis of the density", "program": "our DFT code", "known_error": "In our tests on over 100 crystals, our DFT code's and VASP's mean charges of an element differed by 0.01 e in the median, and by about 0.3 e at most, in perchlorates, where our DFT code's match a calculation with all the electrons."}, "notes": ["Sites are numbered by element in the order of the structure's list, and are given only where an element's atoms differ by 0.05 e or more.", "A Bader charge is not an oxidation state: in a salt it's usually smaller, and in an alloy it also counts how the atoms share the space.", "Our own script averages the atoms' charges, and gives any maximum of the density on a bond between two like atoms of a non-metal or metalloid to those atoms.", "Electrons between the atoms, as in an electride, count as an atom's unless the density has a maximum there."], "structure": {"cell": {"a": 9.436, "b": 11.784, "c": 5.742}, "sites": [["La", "8j", 0.2456, 0.3693, 0], ["Ni", "4a", 0, 0, 0.25], ["Ni", "8g", 0, 0.2307, 0.25], ["Ni", "8j", 0.1182, 0.621, 0], ["Si", "4b", 0.5, 0, 0.25], ["Si", "8j", 0.1272, 0.1155, 0]], "relaxed_in": "r²SCAN", "starting_structure": "a calculated one from the Alexandria database"}, "values": {"mean_charges_e": {"La": 1.52, "Ni": -0.56, "Si": -0.08}, "charges_of_unlike_sites_e": {"Ni1": -0.54, "Ni2": -0.47, "Ni3": -0.67, "Si1": 0.04, "Si2": -0.14}, "mean_basin_volumes_Å3": {"La": 19.7, "Ni": 14.8, "Si": 15.4}}, "ground_state": {"method": "r²SCAN", "program": "our DFT code", "energy_above_hull_meV_per_atom": 79, "magnetic_order": "none"}, "run_times": {"this_property": ["Our DFT code, r²SCAN single point with Bader charges (20 atoms, 288 k-points): 25 s on 16 vCPUs (AMD EPYC)."]}}